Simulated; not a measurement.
{"formula": "Ca3PdP2", "space_group": "Pnma", "property": "orbital make-up of the electronic states", "method": {"name": "r²SCAN, with Löwdin's projections of the states", "program": "our DFT code", "known_error": "In our tests on 61 crystals, our DFT code and VASP agreed within 0.05 eV on a centre and 1 point on a share nine times in ten, but another choice of orbitals often changes a share by 10 to 60% of itself, and typically moves a centre by 0.1 eV, or by 0.3 for an early metal's d and 0.7 for a metal's p."}, "notes": ["Our DFT code projects the states on free atoms' orbitals, made orthogonal by Löwdin's method, and our own script averages over energy, so counts and shares are approximate.", "A shell's centre is the mean energy of the middle 80% of its filled states, over all its element's atoms, and its marks are the means around their 10% and 90% points. Its count includes its share of the bonds, so a formally empty shell has one too.", "Energies are from the valence-band top, and states are counted down to −12 eV, or −17 for P 3p. A shell may have gaps between its marks, so its centre is a mean and needn't be a level. Weight in a distant band can pull a mark far out, and the centre too.", "The shares of the highest filled and the lowest empty state are means over any states that are degenerate with them. Those within 0.3 eV can differ, since a flatter band nearby can outweigh that state.", "The rest of the states lies in shells that aren't named, such as most elements' outer s, or in no orbital, as between the atoms. Most metals' empty p shells aren't projected on, so their neighbours' counts and shares take in part of that weight.", "The empty d shell of Ca is projected on for the shares, and not for the counts.", "The d shell of Ca is wide enough to take in part of the neighbours' states, so its weight in the filled states can be too high."], "caution": "The crystal's structure or ground state is in some doubt; see the notes after the results.", "values": {"filled_shells": {"Pd 4d": {"electrons_per_atom": 9.5, "centre_eV": -3.28, "lower_mark_eV": -4.4, "upper_mark_eV": -1.4}, "P 3p": {"electrons_per_atom": 4.7, "centre_eV": -2.55, "lower_mark_eV": -4.3, "upper_mark_eV": -0.9}}, "shares_within_0.3_eV_of_the_valence_band_top_percent": {"P 3p": 47, "Pd 4d": 26, "Ca 3d": 22, "the rest": 5}, "shares_within_0.3_eV_of_the_conduction_band_bottom_percent": {"Ca 3d": 58, "P 3p": 6, "Pd 4d": 3, "the rest": 32}, "shares_of_the_highest_filled_state_percent": {"P 3p": 51, "Pd 4d": 25, "Ca 3d": 21, "the rest": 3}, "shares_of_the_lowest_empty_state_percent": {"Ca 3d": 58, "P 3p": 4, "Pd 4d": 4, "the rest": 35}}, "structure": {"cell": {"a": 11.334, "b": 4.234, "c": 11.33}, "sites": [["Ca", "4c", 0.0546, 0.25, 0.1228], ["Ca", "4c", 0.2107, 0.25, 0.8093], ["Ca", "4c", 0.3787, 0.25, 0.0542], ["Pd", "4c", 0.1285, 0.25, 0.3667], ["P", "4c", 0.3106, 0.25, 0.4918], ["P", "4c", 0.4836, 0.25, 0.8121]], "relaxed_in": "r²SCAN", "starting_structure": "a calculated one from the Alexandria database"}, "ground_state": {"method": "r²SCAN", "program": "our DFT code", "energy_above_hull_meV_per_atom": 11, "magnetic_order": "none"}, "notes_on_the_results": {"notes": ["The remaining notes are on the crystal's structure and ground state.", "In r²SCAN, a gap as narrow as this crystal's is often half the real one, or less."]}, "run_times": {"this_property": ["Our DFT code, r²SCAN single point with density of states, 2 runs (24 atoms, 63 k-points, 325-point k-mesh for the density of states): 45 to 49 s each on 16 vCPUs (AMD EPYC).", "Of these, the runs added for the analysis of the shells (methods run: r²SCAN) used 12 vCPU-minutes.", "Of these, the runs added for the analysis of the band edges (methods run: r²SCAN) used 13 vCPU-minutes.", "A calculation may also rest on runs that weren't added for it."]}}